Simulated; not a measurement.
{"formula": "La2AgSi3", "space_group": "Fmmm", "property": "orbital make-up of the electronic states", "method": {"name": "r²SCAN, with Löwdin's projections of the states", "program": "our DFT code", "known_error": "In our tests on 61 crystals, our DFT code and VASP agreed within 0.05 eV on a centre and 1 point on a share nine times in ten, but another choice of orbitals often changes a share by 10 to 60% of itself, and typically moves a centre by 0.1 eV, or by 0.3 for an early metal's d and 0.7 for a metal's p."}, "notes": ["Our DFT code projects the states on free atoms' orbitals, made orthogonal by Löwdin's method, and our own script averages over energy, so counts and shares are approximate.", "A shell's centre is the mean energy of the middle 80% of its filled states, over all its element's atoms, and its marks are the means around their 10% and 90% points. Its count includes its share of the bonds, so a formally empty shell has one too.", "Energies are from the Fermi level, and states are counted down to −12 eV, or −17 for La 5d and Si 3p. A shell may have gaps between its marks, so its centre is a mean and needn't be a level. Weight in a distant band can pull a mark far out, and the centre too.", "Densities of states are of both spins, and are converged to about 5%, except beside narrow peaks and in dips. Those at the Fermi level are averaged over about 0.1 eV, so beside a steep edge they take in its tail.", "The rest of the states lies in shells that aren't named, such as most elements' outer s, or in no orbital, as between the atoms. Most metals' empty p shells aren't projected on, so their neighbours' counts and shares take in part of that weight.", "The d shell of La is wide enough to take in part of the neighbours' states, so its weight in the filled states and at the Fermi level can be too high.", "The f shell of La is empty in the free atom, so its count is mixed in from other states, and its weight in the filled states and at the Fermi level depends much on the projection."], "caution": "The crystal's structure or ground state is in some doubt; see the notes after the results.", "structure": {"cell": {"a": 8.413, "b": 8.891, "c": 14.522}, "sites": [["La", "8f", 0.25, 0.25, 0.25], ["La", "8h", 0, 0.2428, 0], ["Ag", "8i", 0, 0, 0.3346], ["Si", "8i", 0, 0, 0.1637], ["Si", "16n", 0.2448, 0, 0.0816]], "relaxed_in": "r²SCAN", "starting_structure": "a calculated one from the Open Quantum Materials Database"}, "values": {"filled_shells": {"La 5d": {"electrons_per_atom": 2.2, "centre_eV": -2.25, "lower_mark_eV": -7.4, "upper_mark_eV": -0.3}, "La 4f": {"electrons_per_atom": 0.1, "centre_eV": -2.07, "lower_mark_eV": -6.1, "upper_mark_eV": -0.3}, "Ag 4d": {"electrons_per_atom": 9.7, "centre_eV": -5.89, "lower_mark_eV": -6.8, "upper_mark_eV": -4.8}, "Si 3p": {"electrons_per_atom": 2.9, "centre_eV": -3.22, "lower_mark_eV": -7.2, "upper_mark_eV": -1.2}}, "states_at_the_fermi_level_per_eV_per_atom": 0.27, "mean_states_per_eV_per_atom_in_ranges_from_the_fermi_level": {"−1.5 to 0 eV": 0.43, "−0.3 to 0 eV": 0.39, "0 to 0.3 eV": 0.33, "0 to 1.5 eV": 0.55}, "shares_at_the_fermi_level_percent": {"La 5d": 65, "Si 3p": 16, "La 4f": 6, "Ag 4d": 3, "the rest": 10}, "states_at_the_fermi_level_per_eV_per_atom_of_its_element": {"La 5d": 0.53, "La 4f": 0.045, "Ag 4d": 0.042, "Si 3p": 0.087}}, "ground_state": {"method": "r²SCAN", "program": "our DFT code", "energy_above_hull_meV_per_atom": 0, "magnetic_order": "none"}, "notes_on_the_results": {"notes": ["Within 1.5 eV of the Fermi level the density of states, per eV and atom and averaged over about 0.1 eV, is highest (1.02) at +1.10 eV. Within 1.5 eV of the Fermi level it is lowest (0.15) at −0.85 eV.", "The remaining notes are on the crystal's structure and ground state.", "Only estimates put some other structures of this formula higher, so one may still be lower. They rest partly on a stored DFT result in our DFT code's r²SCAN+rVV10, shifted by a fit to the scale of our DFT code's r²SCAN, and partly on a structure that a learned potential relaxed, and DFT didn't."]}, "run_times": {"this_property": ["Our DFT code, r²SCAN single point with density of states (12 atoms, 7×7×7 k-mesh, 12×12×12 k-mesh for the density of states): 36 s on 16 vCPUs (AMD EPYC)."]}}